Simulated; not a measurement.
{"step": "Ti(N(CH3)2)2NCl* → Ti(N(CH3)2)2N* + Cl*", "face": "TiN(100)", "about": "Part of a network of reactions for the thermal atomic layer deposition of TiN on itself. The slab was cut from the crystal at rev-vdW-DF2's lattice (a = 4.230 Å), and is 6.4 Å thick, with its lowest 50% of atoms held and N and Ti outermost. In rev-vdW-DF2 it had the lowest surface energy of 6 endings with the film's own formula, of 6 low-index faces that aren't polar, each in its smallest cell. In rev-vdW-DF2's tests of this slab with Cl, CO and an adatom, a finer k-mesh than the energies' moved an energy of adsorption by up to 0.03 eV (1.4%), a wider cell (where the site was the same) by 0.010 eV (0.5%), and more held layers by 0.12 eV (6.2%), where the percentages are of those energies' mean size. Its low work function can bring the program's warning of density in the vacuum, but 7.5 Å more vacuum moved the energies of NH₃, NH₂ and Br by under 0.001 eV (0.1% of their binding). Vibrations are taken on a rigid slab, so by the reduced mass the stretch of a bond to one of its N, other than H's, can be a quarter or more too low.", "method": "Plane-wave PAW DFT in our DFT code. rev-vdW-DF2 made the structures and vibrations, from starts that learned potentials proposed, and r²SCAN+rVV10, optB88-vdW and RPBE are single points on those structures. optB88-vdW is close kin to rev-vdW-DF2, so their agreement shows little, and RPBE has no dispersion, so it binds large fragments too weakly. A star marks what is adsorbed. Each fragment is alone in its cell on a clean face, where a film that grows is crowded and rough. Energies are electronic, with no zero-point energy unless they say so. The slab is Ti48N48, with its lowest 48 atoms held, in a cell of 1.07 nm² by 25 Å, with a dipole correction. Its k-mesh is 2×2 shifted for structures and 3×3 for energies, which are extrapolated from a Gaussian smearing of 0.2 eV. Each energy had a search for lower electronic states. rev-vdW-DF2's also tested for a magnet, and the other methods have spin only where it found one. Wavenumbers are with the slab held still, so by the reduced mass the stretch of a bond to one of its atoms is too low, by up to about half where that atom is much the lighter. Reactants and products are each at their lowest found, and apart, from runs that aren't among those timed here. Atoms count as bonded within 1.22 times the sum of their covalent radii plus 0.1 Å, and hollows of different stacking aren't told apart.", "search": "The learned potential PET-MAD began 18 scans and 40 guesses with the bonds half made, and refined the lowest, which it also tried at 24 other places. Another learned potential climbed from 32 copies of the lowest tops. DFT tried 2 of the lowest paths, and a lower one may exist. Moves between sites and conformers are taken to be faster than the step. One calculator jumped between all these structures, which is the likely cause of any warning on its trajectory's energy.", "known_errors": ["Against 15 barriers of small molecules on Ru, Rh, Ir and NiAl, derived from measurements (three are those of functionals that match molecular beams, one of them RPBE), the mean absolute error was 0.41 eV (46% of the mean size) in rev-vdW-DF2, 0.50 (55%) in r²SCAN+rVV10, 0.35 (39%) in optB88-vdW and 0.16 (18%) in RPBE. On average rev-vdW-DF2 put the 7 from the gas 0.56 eV (77%) too low, the 5 splittings on the surface 0.29 eV (31%) too low and the 3 recombinations 0.28 eV (22%) too high. In rev-vdW-DF2, 29 differences between them of over 0.2 eV (0.87 on average) were 58% off, and 86% had the right sign. So rev-vdW-DF2 missed our pass mark (0.2 eV and 25%, with differences under 50% off and 85% right in sign). RPBE met it. Trends between faces are barely tested. No measured case had a halogen, a precursor or a large ligand, or was on Mo or a silicide.", "In all 26 whole reactions that were checked against tabulated enthalpies (of metal halides, carbonyls and RuO₄), all four methods put the way from the gaseous precursor to the film too far uphill, by a mean 1.6 to 1.9 eV a molecule (47% to 57% of the mean size). Their spread doesn't show this error, and how it's shared among the steps is unknown.", "A random 162 steps were searched again on PET-MAD alone, about three times as hard and from another seed. In rev-vdW-DF2 its top was over 0.1 eV lower (about 14% of a typical barrier) in 24, and that much higher in 11. Only 10 of the lower ones were converged saddles that lead to the products, and those were at most 0.5 eV lower.", "As a test of the program alone, VASP made r²SCAN+rVV10 single points on the same structures for 1099 steps of smaller fragments without spin. Its barriers differed from our DFT code's by a mean 0.004 eV (0.6% of their mean size), and by at most 0.03."], "outcome": "The top is a saddle that was converged on DFT's forces, with a negative curvature along its mode. DFT relaxations from its two sides gave the structures before and after it. Those could stop at 0.05 eV/Å, so either may be a shelf and no true minimum.", "top_above_the_reactants_eV": {"rev-vdW-DF2": 0.86, "r²SCAN+rVV10": 0.95, "optB88-vdW": 0.85, "RPBE": 0.68, "range": "0.27 eV, 32% of their mean size (0.10 eV without RPBE)"}, "reaction_energy_eV": {"rev-vdW-DF2": 0.6, "r²SCAN+rVV10": 0.66, "optB88-vdW": 0.59, "RPBE": 0.18, "range": "0.48 eV, 95% of their mean size (0.07 eV without RPBE)", "signs": "agree"}, "rates": {"about": "By transition-state theory, at kT/h over the highest in free energy of the top and the two sides, with no tunnelling, diffusion or count of equivalent paths. Where two fragments meet, a constant is per site, and is to be multiplied by both coverages. The adsorbate's atoms vibrate harmonically on a rigid slab, with imaginary modes and those under 50 cm⁻¹ raised to that, which understates the entropy of what is loosely bound.", "°C": [200, 300, 400], "forward": {"rev-vdW-DF2_zero_point_change_to_the_top_eV": -0.02, "rev-vdW-DF2_prefactor_over_the_top_at_300_°C_per_s": "1.2e+13", "log10_rate_constant_per_s": {"rev-vdW-DF2": [4.1, 5.7, 6.8], "r²SCAN+rVV10": [3.1, 4.9, 6.2], "optB88-vdW": [4.2, 5.8, 6.9], "RPBE": [6.0, 7.3, 8.2], "range": [2.9, 2.4, 2.0], "range_without_RPBE": [1.1, 0.9, 0.7]}}, "backward": {"rev-vdW-DF2_zero_point_change_to_the_top_eV": 0.02, "rev-vdW-DF2_prefactor_over_the_top_at_300_°C_per_s": "6.2e+11", "log10_rate_constant_per_s": {"rev-vdW-DF2": [8.8, 9.3, 9.7], "r²SCAN+rVV10": [8.6, 9.1, 9.5], "optB88-vdW": [8.8, 9.4, 9.7], "RPBE": [6.3, 7.2, 7.9], "range": [2.5, 2.2, 1.8], "range_without_RPBE": [0.2, 0.3, 0.2]}}}, "in_rev-vdW-DF2": {"apart": {"Ti(N(CH3)2)2NCl*": "Ti to 1 N and 4 Ti; N to 1 Ti (×3); Cl to 1 Ti", "Ti(N(CH3)2)2N*": "Ti to 1 N and 4 Ti; N to 1 Ti (×3)", "Cl*": "Cl to 1 Ti"}, "along_the_path": {"before": {"eV_against_the_top_on_the_structures_mesh": -0.85, "parting_Ti1–Cl20_Å": 2.53, "bonded": "Ti to 1 N and 4 Ti; N to 1 Ti (×3); Cl to 1 Ti"}, "top": {"eV_against_the_top_on_the_structures_mesh": 0.0, "parting_Ti1–Cl20_Å": 3.94, "bonded": "Ti to 1 N and 4 Ti; N to 1 Ti (×3); Cl to 2 Ti"}, "after": {"eV_against_the_top_on_the_structures_mesh": -0.29, "parting_Ti1–Cl20_Å": 5.21, "bonded": "Ti to 1 N and 4 Ti; N to 1 Ti (×3); Cl to 1 Ti"}}, "at_the_top": {"bonds_to_the_slab_Å": {"Ti1–N(s)": [1.98], "Ti1–Ti(s)": [2.75, 2.95, 3.04, 3.27], "N6–Ti(s)": [2.28], "N15–Ti(s)": [2.29], "Cl20–Ti(s)": [2.67, 2.95], "N21–Ti(s)": [1.88]}, "own_bonds_Å": {"Ti1–N6": 2.14, "C2–N6": 1.47, "N6–C7": 1.47, "Ti1–N15": 2.11, "C11–N15": 1.47, "N15–C16": 1.47, "Ti1–N21": 1.73}, "bader_charge_e": -1.29, "bader_charges_e": {"Ti1": 1.76, "C2": 0.28, "N6": -1.16, "C7": 0.31, "C11": 0.31, "N15": -1.16, "C16": 0.3, "Cl20": -0.72, "N21": -1.15}, "work_function_eV": {"clean": 3.17, "with_it": 3.83}, "d_band_centre_of_the_bonded_atoms_when_clean_eV": 0.79, "largest_move_of_a_slab_atom_Å": 0.31, "wavenumbers_cm-1": "66i 88 99 110 126 148 158 177 186 202 207 222 245 253 268 273 284 286 320 339 346 386 400 492 510 592 822 902 911 1012 1020 1062 1067 1088 1099 1107 1113 1196 1199 1364 1379 1394 1405 1413 1413 1434 1436 1437 1443 1451 1454 2748 2804 2823 2853 2894 2896 2904 2906 2995 3021 3049 3060", "structure_Å": "Ti1 0.00 0.00 2.04; C2 -2.63 -1.74 2.82; H3 -3.70 -1.83 2.54; H4 -2.08 -2.62 2.49; H5 -2.60 -1.72 3.93; N6 -2.07 -0.50 2.26; C7 -2.93 0.59 2.75; H8 -2.56 1.57 2.43; H9 -2.97 0.59 3.86; H10 -3.98 0.44 2.42; C11 2.70 -1.17 2.91; H12 3.78 -1.25 2.67; H13 2.62 -1.14 4.01; H14 2.21 -2.09 2.56; N15 2.10 0.02 2.31; C16 2.70 1.21 2.94; H17 2.54 1.21 4.03; H18 3.80 1.22 2.77; H19 2.26 2.12 2.53; Cl20 -0.16 -3.93 2.33; N21 -0.23 1.72 2.00; Ti(s) -0.28 1.97 0.14; Ti(s) 2.27 0.18 0.03; Ti(s) -2.02 -0.62 -0.02; Ti(s) 0.54 -2.40 -0.10; N(s) 0.12 -0.22 0.08; Ti(s) -1.08 -4.76 -0.03"}}, "run_times": ["a search for a fragment's poses with the learned potential PET-MAD (117 atoms): 862 s on 16 vCPUs (Intel Xeon).", "a search for a step's saddles with the learned potential PET-MAD (117 atoms): 1,249 s on 16 vCPUs (AMD EPYC).", "rev-vdW-DF2 search for a saddle and its ends in our DFT code, with the learned potential PET-MAD choosing the steps (117 atoms): 1,341 s on 16 vCPUs (Intel Xeon).", "rev-vdW-DF2 relaxation of a slab in our DFT code (96 atoms): 72 s on 16 vCPUs (Intel Xeon).", "rev-vdW-DF2 single point on a slab in our DFT code, with a search for lower electronic states, 3 runs (96 to 117 atoms): 53 to 702 s each on 16 vCPUs (AMD EPYC, Intel Xeon).", "r²SCAN+rVV10 single point on a slab in our DFT code, with a search for lower electronic states, 2 runs (96 to 117 atoms): 141 to 197 s each on 16 vCPUs (AMD EPYC).", "optB88-vdW single point on a slab in our DFT code, with a search for lower electronic states, 2 runs (96 to 117 atoms): 53 to 108 s each on 16 vCPUs (AMD EPYC).", "RPBE single point on a slab in our DFT code, with a search for lower electronic states, 2 runs (96 to 117 atoms): 125 to 137 s each on 16 vCPUs (Intel Xeon).", "searches for saddles and their ends with a learned potential, and not DFT (117 atoms): 18 s on one shared H100.", "rev-vdW-DF2 force constants of an adsorbate by finite differences in our DFT code, 4 runs (117 atoms): 422 to 777 s each on 16 vCPUs (AMD EPYC)."]}